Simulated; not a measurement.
{"fragment": "Ti(CH3CH(CH2)CH3)Br3", "formula": "TiC4H9Br3", "abbreviations": {"CH3CH(CH2)CH3": "isobutyl, C4H9"}, "face": "Al₃Ti(110)", "about": "Part of a network of reactions for the thermal atomic layer deposition of Al3Ti on itself. The slab was cut from the crystal at rev-vdW-DF2's lattice (a = 3.833, c = 8.610 Å), and is 8.1 Å thick, with its lowest 57% of atoms held and Al outermost. In rev-vdW-DF2 it had the lowest surface energy of 23 endings of 9 low-index faces that aren't polar, each in its smallest cell, at chemical potentials midway between those of the film's equilibria with its two neighbouring solids. In rev-vdW-DF2's tests of this slab with Cl, CO and an adatom, a finer k-mesh than the energies' moved an energy of adsorption by up to 0.03 eV (1.9%), a wider cell (where the site was the same) by 0.007 eV (0.5%), and more held layers by 0.07 eV (4.5%), where the percentages are of those energies' mean size.", "method": "Plane-wave PAW DFT. rev-vdW-DF2 made the structures and vibrations, from starts that learned potentials proposed, and r²SCAN+rVV10, optB88-vdW and RPBE are single points on those structures. optB88-vdW is close kin to rev-vdW-DF2, so their agreement shows little, and RPBE has no dispersion, so it binds large fragments too weakly. A star marks what is adsorbed. Each fragment is alone in its cell on a clean face, where a film that grows is crowded and rough. Energies are electronic, with no zero-point energy unless they say so. The slab is Al66Ti18, with its lowest 48 atoms held, in a cell of 1.40 nm² by 27.5 Å, with a dipole correction. Its k-mesh is 2×2 shifted for structures and 3×3 shifted for energies, which are extrapolated from a Gaussian smearing of 0.2 eV. Each energy had a search for lower electronic states. rev-vdW-DF2's also tested for a magnet, and the other methods have spin only where it found one. Free molecules and solids were relaxed in rev-vdW-DF2 too, in cells and meshes of their own, and each method has one cutoff for them and the slab. Atoms count as bonded within 1.22 times the sum of their covalent radii plus 0.1 Å, and hollows of different stacking aren't told apart. Wavenumbers are with the slab held still, so by the reduced mass the stretch of a bond to one of its atoms is too low, by up to about half where that atom is much the lighter.", "search": "The learned potential PET-MAD relaxed 112 starts, which were made by docking it at random sites. It then tried 96 changes to the lowest. Another learned potential relaxed 144 more starts. DFT relaxed 4 of the proposed structures.", "known_errors": ["Against 9 binding energies of H, O and small molecules on Ru, Rh and Ir, derived from measurements, the mean absolute error was 0.33 eV (29% of the mean size) in rev-vdW-DF2, 0.49 (43%) in r²SCAN+rVV10, 0.33 (29%) in optB88-vdW and 0.29 (25%) in RPBE. In rev-vdW-DF2, all of them were too strong. RPBE's error is mostly that of NH₃ and two alkanes, which it binds too weakly or not at all. In rev-vdW-DF2, 7 differences between them of over 0.2 eV (0.61 on average) were 25% off, and 100% had the right sign. So rev-vdW-DF2 missed our pass mark (0.2 eV and 25%, with differences under 50% off and 85% right in sign). Trends between faces are barely tested. No measured case had a halogen, a precursor or a large ligand, or was on Mo or a compound.", "In all 26 whole reactions that were checked against tabulated enthalpies (of metal halides, carbonyls and RuO₄), all four methods put the way from the gaseous precursor to the film too far uphill, by a mean 1.6 to 1.9 eV a molecule (47% to 57% of the mean size). Their spread doesn't show this error, and how it's shared among the steps is unknown.", "A random 75 early fragments were searched again, about three times as hard and from another seed. In rev-vdW-DF2 that found a state over 0.1 eV lower (3% of a mean formation energy) in 6 of them, by at most 0.8 eV. The larger ones among them had had about 50 to 65 starts on PET-MAD, where later ones have 112."], "first_starts_that_became_something_else_on_PET-MAD": {"Ti(CH3CH(CH2)CH3)Br2* + Br*": 8}, "formation_energy_eV": {"reaction": "Ti(solid) + 3 HBr(g) + 4 CH4(g) → Ti(CH3CH(CH2)CH3)Br3* + 5 H2(g)", "rev-vdW-DF2": -3.35, "r²SCAN+rVV10": -3.38, "optB88-vdW": -3.62, "RPBE": -0.97, "range": "2.65 eV, 94% of their mean size (0.27 eV without RPBE)", "signs": "agree"}, "in_rev-vdW-DF2": {"bonded": "Ti to 4 Al and 1 Ti; Br to 1 Al (×3); C to 1 Al", "bonds_to_the_slab_Å": {"Ti1–Ti(s)": [2.76], "Ti1–Al(s)": [2.78, 2.95, 3.03, 3.05], "Br2–Al(s)": [2.55], "Br3–Al(s)": [2.49], "Br4–Al(s)": [2.56], "C5–Al(s)": [2.14]}, "own_bonds_Å": {"Ti1–Br2": 2.58, "Ti1–Br3": 2.67, "Ti1–Br4": 2.61, "Ti1–C5": 2.44, "C5–C8": 1.56, "C8–C10": 1.53, "C8–C14": 1.53}, "bader_charge_e": -1.66, "bader_charges_e": {"Ti1": 1.15, "Br2": -0.69, "Br3": -0.72, "Br4": -0.7, "C5": -0.69, "C8": 0.07, "C10": 0.02, "C14": 0.02}, "work_function_eV": {"clean": 4.3, "with_it": 4.33}, "d_band_centre_of_the_bonded_atoms_when_clean_eV": 1.23, "largest_move_of_a_slab_atom_Å": 0.18, "poses_and_their_eV_above_it_on_the_structures_mesh": [["Ti to 4 Al and 1 Ti; Br to 1 Al (×3); C to 1 Al", 0.0], ["Ti to 4 Al and 1 Ti; Br to 1 Al (×3); C to 1 Al", 0.03]], "structure_Å": "Ti1 0.00 0.00 1.55; Br2 -1.84 -1.55 2.49; Br3 -1.59 1.90 2.54; Br4 1.84 1.61 2.46; C5 1.58 -1.71 2.28; H6 0.93 -1.23 3.05; H7 2.52 -1.13 2.31; C8 1.88 -3.13 2.83; H9 2.49 -3.66 2.08; C10 2.73 -3.02 4.10; H11 2.99 -4.02 4.48; H12 2.18 -2.48 4.89; H13 3.67 -2.47 3.91; C14 0.64 -3.98 3.09; H15 0.93 -4.99 3.41; H16 0.01 -3.54 3.88; H17 0.01 -4.08 2.19; Ti(s) -0.06 0.11 -1.21; Al(s) -1.46 -2.07 0.03; Al(s) 1.33 2.26 0.04; Al(s) 1.32 -2.02 0.17; Al(s) -1.44 2.26 0.09"}, "run_times": ["a search for a fragment's poses with the learned potential PET-MAD (101 atoms): 785 s on 16 vCPUs (AMD EPYC).", "relaxations with a learned potential, and not DFT (101 atoms): 31 s on one shared H100.", "rev-vdW-DF2 relaxation of a slab, 5 runs (84 to 101 atoms): 22 to 705 s each on 16 vCPUs (AMD EPYC, Intel Xeon).", "rev-vdW-DF2 single point on a slab, with a search for lower electronic states, 3 runs (84 to 101 atoms): 15 to 220 s each on 16 vCPUs (AMD EPYC).", "r²SCAN+rVV10 single point on a slab, with a search for lower electronic states, 2 runs (84 to 101 atoms): 85 to 223 s each on 16 vCPUs (AMD EPYC, Intel Xeon).", "optB88-vdW single point on a slab, with a search for lower electronic states, 2 runs (84 to 101 atoms): 29 to 40 s each on 16 vCPUs (AMD EPYC).", "RPBE single point on a slab, with a search for lower electronic states, 2 runs (84 to 101 atoms): 21 to 75 s each on 16 vCPUs (AMD EPYC, Intel Xeon).", "rev-vdW-DF2 force constants of an adsorbate by finite differences in the DFT code, 3 runs (101 atoms): 400 to 919 s each on 16 vCPUs (AMD EPYC, Intel Xeon)."]}